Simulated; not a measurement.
{"formula": "Hf3N4", "space_group": "I-43d", "property": "point defect", "of": {"defect": "Al on Hf's site"}, "method": {"name": "DD-RSH-CAM supercell at one k-point, with the atoms held where r²SCAN left them after a search in PBEsol, and corrected for its size", "program": "VASP 6.6.1, with our DFT code for the band gap and the permittivities, and pydefect 0.10.1 for the correction", "known_error": "Four deep acceptors' levels were 0.4 to 1.2 eV deeper than measured."}, "notes": ["Charges from +1 to −1 were calculated, in a supercell of 56 atoms whose images lie 9.5 Å apart. There, at one mean-value k-point, away from Γ, VASP relaxed eight defect structures with PBEsol, and then, with r²SCAN, the best at each charge that the defect held. A relaxation stops, often at its first step in the second functional, once it is predicted to gain under 4 meV more in the first or 8 meV in the second, and that gain is counted. One that runs out of steps may have up to 50 meV left. The size correction (after Kumagai and Oba) uses a static permittivity of 41.", "This Al has no valence electron left to give once the defect's charge is −1, so at +1 the further holes are on the host's atoms, some of which may have formed a new bond. Only the nearest neighbours are listed, so longer bonds may be left out.", "The remaining notes are on the crystal's structure and ground state.", "The measured crystal that matches it was made under high pressure, and may be only metastable at normal pressure.", "A real form can lie above another if it is made at high pressure or temperature. DFT can also misrank two forms, as r²SCAN puts rutile above anatase, and hcp Co above bcc.", "The gap in r²SCAN is typically 20 to 30% too narrow, by our tests.", "With spin–orbit coupling a gap in r²SCAN is usually too narrow, so it needn't be nearer the real one than the gap without."], "caution": "The crystal's structure or ground state is in some doubt; see the notes after the results.", "values": {"host_band_gap_eV": 1.87, "stable_charges": [1, -1], "transition_levels": [{"charges": "+1/-1", "above_valence_band_eV": 0.12, "below_conduction_band_eV": 1.75}]}, "structure": {"cell": {"a": 6.708}, "sites": [["Hf", "12a", 0.375, 0, 0.25], ["N", "16c", 0.0649, 0.0649, 0.0649]], "relaxed_in": "r²SCAN", "starting_structure": "a measured one from the Crystallography Open Database"}, "ground_state": {"method": "r²SCAN", "program": "our DFT code", "energy_above_hull_meV_per_atom": 87, "magnetic_order": "none"}, "notes_on_the_results": {"notes": ["VASP then ran DD-RSH-CAM on three of the defect's structures and on the perfect cell, with the atoms held. Those are the states that were stable in r²SCAN or might become so, and the hybrid hasn't tested any other charge. The valence-band top is the perfect cell's highest level, moved by r²SCAN's step from its k-point to the true top, and the gap of 1.9 eV is DD-RSH-CAM's by our DFT code. These values leave out spin–orbit coupling, which narrows the ground state's gap by 0.11 eV. DD-RSH-CAM's share of exact exchange falls from 100% at short range to 10% at long range, which is the inverse of the crystal's electronic permittivity, and is half way between at 0.3 Å. Where a band edge is made of d levels whose shell isn't full, DD-RSH-CAM's gap can be far too wide: by 1 to 3 eV in the monoxides from MnO to NiO (Liu et al., 2020, J. Phys.: Condens. Matter 32, 015502). In our tests it is 0.7 eV too wide in TiO₂, whose shell is empty, and in LiCoO₂, whose cobalt has no moment, it is 6.5 eV where HSE06 gives 4.2.", "As the Fermi level rises through the gap, the defect's charge goes from +1 to −1. (+1/−1) lies 0.12 eV above the valence-band top and 1.75 eV below the conduction-band bottom. It takes more than one electron at once (negative U), and there the charge 0 lies 0.11 eV higher by a hydrogen-like estimate.", "Counting from the valence-band top, the study from r²SCAN's energies, in HSE06's gap of 1.9 eV, has (+1/−1) at 0.01 eV. That puts (+1/−1) 1.94 eV below HSE06's conduction-band bottom.", "At a charge of −1, it has 8 N at 2.03 to 2.61 Å, where Hf had 8 N at 2.19 to 2.46 Å. At a charge of +1, it has 5 N at 1.90 to 2.13 Å, where Hf had 8 N at 2.19 to 2.46 Å (of which 3 N are now 2.41 to 2.96 Å away), and lies 0.4 Å off the site, and one N atom has moved 1.4 Å off its site.", "The remaining notes are on the crystal's structure and ground state.", "The crystal lies 87 meV per atom above another structure of this formula, one from OQMD in space group C2/m."]}, "run_times": {"this_property": ["Our DFT code, r²SCAN DFPT permittivity and Born charges with their ground state (14 atoms, 6×6×6 k-mesh, further k-points of its own for the field's response): 16 s on 16 vCPUs (AMD EPYC).", "Our DFT code, RPA@r²SCAN dielectric matrix at one q-point with its ground state (14 atoms, 2×2×2 k-mesh, 630 empty bands, 150 eV screening cutoff): 13 s on 16 vCPUs (AMD EPYC).", "Our DFT code, DD-RSH-CAM single point (14 atoms, 5×5×5 k-mesh): 49 s on 16 vCPUs (AMD EPYC).", "Our DFT code, DD-RSH-CAM's screened stand-in single point with band energies (14 atoms, 5×5×5 k-mesh, bands at 1 k-point): 79 s on 16 vCPUs (AMD EPYC).", "Our DFT code, HSE06 single point with band energies (14 atoms, 5×5×5 k-mesh, bands at 1 k-point): 54 s on 16 vCPUs (AMD EPYC).", "Our DFT code, r²SCAN single point with band energies (14 atoms, 5×5×5 k-mesh, bands at 4 k-points): 10 s on 4 vCPUs (AMD EPYC).", "Our DFT code, r²SCAN DFPT Γ-point phonons, permittivity and Born charges with their ground state (14 atoms, 6×6×6 k-mesh, further k-points of its own for the field's response): 65 s on 16 vCPUs (AMD EPYC).", "pydefect, finite-size charge corrections, 9 runs: 2 to 3 s each on 4 vCPUs (AMD EPYC), summing to 20 s.", "Its runs, timed or not, include those on the perfect crystal, and the semilocal search for the defect's structures."]}}